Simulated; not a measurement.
{"formula": "Bi2OSF2", "space_group": "Pmc2_1", "property": "infrared spectrum", "method": {"name": "r²SCAN+rVV10, from the harmonic vibrations at Γ and the Born charges, with the response to a field in r²SCAN", "program": "dft", "known_error": "In our tests of r²SCAN on 200 measured infrared and Raman lines of 41 crystals, half of the frequencies were within 1.6% and nine in ten within 7%, soft ones worst, but no intensity was compared with a measurement."}, "notes": ["By symmetry, the optical modes are 6A2, seen in Raman spectra alone; and 11A1 + 5B1 + 11B2, seen in both Raman and infrared spectra.", "Only a few kinds of bond are examined in naming a mode's motion, so it may also stretch others.", "The lines are at their harmonic, transverse frequencies, and a negative one is imaginary. Stability away from Γ wasn't calculated. Intensities are areas, averaged over directions and for a mole of the formula as it's written. A relative one has the largest as 100, and is null where symmetry forbids the line. Brackets give the direction of the field that is absorbed. Only the main shares of the kinetic energy are given.", "r²SCAN can greatly overstate the polar distortion of a salt of Pb or Bi, and the frequencies and the static permittivity may then be well off.", "The values leave out spin–orbit coupling.", "The remaining notes are on the crystal's structure and ground state.", "Without spin–orbit coupling, the gap in r²SCAN+rVV10 of a compound of Pb, Bi or Po can be far wider than the real one, as it is in PbTe and Bi₂Te₃.", "With spin–orbit coupling a gap in r²SCAN+rVV10 is usually too narrow, so it needn't be nearer the real one than the gap without."], "caution": "Some of these results are doubtful; see the notes after them.", "values": {"infrared_active_lines": 27, "strongest_line_cm-1": null, "as_calculated_for_the_unstable_structure": {"strongest_line_cm-1": 100, "its_intensity_km_per_mol": 872, "total_intensity_km_per_mol": 3919, "highest_polar_longitudinal_frequency_cm-1": 554, "lines": [{"frequency_cm-1": -53, "symmetry": "B1 (∥ a)", "relative_intensity": 64, "raman_active": true, "kinetic_energy": "Bi 66%, F 24%"}, {"frequency_cm-1": -28, "symmetry": "A2", "relative_intensity": null, "raman_active": true, "kinetic_energy": "Bi 99%"}, {"frequency_cm-1": 41, "symmetry": "A1 (∥ c)", "relative_intensity": 1, "raman_active": true, "kinetic_energy": "Bi 82%"}, {"frequency_cm-1": 57, "symmetry": "B2 (∥ b)", "relative_intensity": 0, "raman_active": true, "kinetic_energy": "Bi 82%"}, {"frequency_cm-1": 68, "symmetry": "A2", "relative_intensity": null, "raman_active": true, "kinetic_energy": "Bi 98%"}, {"frequency_cm-1": 89, "symmetry": "A1 (∥ c)", "relative_intensity": 2, "raman_active": true, "kinetic_energy": "Bi 89%"}, {"frequency_cm-1": 100, "symmetry": "B1 (∥ a)", "relative_intensity": 100, "raman_active": true, "kinetic_energy": "Bi 47%, F 43%"}, {"frequency_cm-1": 102, "symmetry": "B2 (∥ b)", "relative_intensity": 6, "raman_active": true, "kinetic_energy": "Bi 88%"}, {"frequency_cm-1": 109, "symmetry": "A1 (∥ c)", "relative_intensity": 0, "raman_active": true, "kinetic_energy": "Bi 85%"}, {"frequency_cm-1": 133, "symmetry": "B2 (∥ b)", "relative_intensity": 31, "raman_active": true, "kinetic_energy": "Bi 57%, F 34%"}, {"frequency_cm-1": 138, "symmetry": "A1 (∥ c)", "relative_intensity": 4, "raman_active": true, "kinetic_energy": "F 72%, Bi 23%"}, {"frequency_cm-1": 148, "symmetry": "B2 (∥ b)", "relative_intensity": 19, "raman_active": true, "kinetic_energy": "F 74%, Bi 18%"}, {"frequency_cm-1": 154, "symmetry": "A2", "relative_intensity": null, "raman_active": true, "kinetic_energy": "F 87%"}, {"frequency_cm-1": 173, "symmetry": "A1 (∥ c)", "relative_intensity": 54, "raman_active": true, "kinetic_energy": "F 85%"}, {"frequency_cm-1": 186, "symmetry": "B2 (∥ b)", "relative_intensity": 30, "raman_active": true, "kinetic_energy": "F 37%, Bi 33%, S 18%"}, {"frequency_cm-1": 194, "symmetry": "B2 (∥ b)", "relative_intensity": 4, "raman_active": true, "kinetic_energy": "F 80%, Bi 18%"}, {"frequency_cm-1": 214, "symmetry": "A1 (∥ c)", "relative_intensity": 2, "raman_active": true, "kinetic_energy": "F 84%"}, {"frequency_cm-1": 225, "symmetry": "B1 (∥ a)", "relative_intensity": 8, "raman_active": true, "kinetic_energy": "S 59%, F 38%"}, {"frequency_cm-1": 231, "symmetry": "A2", "relative_intensity": null, "raman_active": true, "kinetic_energy": "F 61%, S 23%"}, {"frequency_cm-1": 246, "symmetry": "A1 (∥ c)", "relative_intensity": 29, "raman_active": true, "kinetic_energy": "S 44%, F 42%"}, {"frequency_cm-1": 260, "symmetry": "A2", "relative_intensity": null, "raman_active": true, "kinetic_energy": "S 66%, F 28%"}, {"frequency_cm-1": 262, "symmetry": "A1 (∥ c)", "relative_intensity": 2, "raman_active": true, "kinetic_energy": "S 55%, F 29%"}, {"frequency_cm-1": 273, "symmetry": "B2 (∥ b)", "relative_intensity": 3, "raman_active": true, "kinetic_energy": "F 78%"}, {"frequency_cm-1": 279, "symmetry": "B1 (∥ a)", "relative_intensity": 2, "raman_active": true, "kinetic_energy": "F 74%, S 25%"}, {"frequency_cm-1": 281, "symmetry": "A1 (∥ c)", "relative_intensity": 0, "raman_active": true, "kinetic_energy": "S 53%, O 35%"}, {"frequency_cm-1": 298, "symmetry": "B2 (∥ b)", "relative_intensity": 0, "raman_active": true, "kinetic_energy": "S 54%, F 38%"}, {"frequency_cm-1": 312, "symmetry": "B2 (∥ b)", "relative_intensity": 0, "raman_active": true, "kinetic_energy": "S 80%"}, {"frequency_cm-1": 335, "symmetry": "A1 (∥ c)", "relative_intensity": 4, "raman_active": true, "kinetic_energy": "F 42%, O 37%, S 15%"}, {"frequency_cm-1": 352, "symmetry": "B2 (∥ b)", "relative_intensity": 2, "raman_active": true, "kinetic_energy": "O 66%, F 22%"}, {"frequency_cm-1": 353, "symmetry": "B1 (∥ a)", "relative_intensity": 21, "raman_active": true, "kinetic_energy": "O 86%", "motion": "stretches Bi–O"}, {"frequency_cm-1": 365, "symmetry": "A2", "relative_intensity": null, "raman_active": true, "kinetic_energy": "O 76%, F 23%", "motion": "stretches Bi–O"}, {"frequency_cm-1": 509, "symmetry": "A1 (∥ c)", "relative_intensity": 48, "raman_active": true, "kinetic_energy": "O 90%", "motion": "stretches Bi–O"}, {"frequency_cm-1": 512, "symmetry": "B2 (∥ b)", "relative_intensity": 10, "raman_active": true, "kinetic_energy": "O 93%", "motion": "stretches Bi–O"}]}}, "structure": {"cell": {"a": 3.779, "b": 7.599, "c": 7.126}, "sites": [["Bi", "2a", 0, 0.1112, 0], ["Bi", "2b", 0.5, 0.3586, 0.3828], ["O", "2a", 0, 0.2002, 0.2902], ["S", "2b", 0.5, 0.1066, 0.6351], ["F", "2a", 0, 0.4381, 0.5828], ["F", "2b", 0.5, 0.3099, 0.0311]], "relaxed_in": "r²SCAN+rVV10", "starting_structure": "a calculated one from the Alexandria database"}, "ground_state": {"method": "r²SCAN+rVV10", "program": "dft", "energy_above_hull_meV_per_atom": 64, "magnetic_order": "none"}, "notes_on_the_results": {"notes": ["No line or strength counts as a value, since the structure is unstable.", "The Born charges, as means over directions and each element's atoms, are 4.48 for Bi, −2.79 for O, −2.21 for S and −1.98 for F. A line's dipole needn't follow from the mean Born charges, since their principal values run from 2.89 to 5.48 for Bi, from −3.60 to −1.64 for O, from −2.72 to −1.61 for S and from −2.54 to −0.87 for F.", "An imaginary frequency means that in r²SCAN+rVV10 the crystal would distort along that vibration. Moving the atoms along the vibration at 53i cm⁻¹ would lower the space group to Pc."]}, "run_times": {"this_property": ["r²SCAN+rVV10 finite-difference Γ-point phonons with their ground state (12 atoms, 72 k-points): 98 s on 16 vCPUs (Intel Xeon).", "r²SCAN DFPT permittivity and Born charges with their ground state (12 atoms, 72 k-points, further k-points of its own for the field's response): 16 s on 16 vCPUs (AMD EPYC).", "Together these used 30 vCPU-minutes."]}}